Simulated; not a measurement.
{"material": "amorphous Si₅₅Al₄₅ oxynitride with 31% N", "nominal_atomic_percent": {"Al": 17.74, "N": 18.78, "O": 41.8, "Si": 21.68}, "how_its_cells_were_made": "The learned potential PET-MAD-S 1.6 cooled 6 melts of about 99 atoms (starting temperature 3900 to 4300 K) at 85 to 95 K/ps, with its pressure corrected to DFT's, to 45% of their starting temperature, and then to 300 K in a few ps. VASP, in r²SCAN+rVV10 without spin, then relaxed each glass's atoms and volume at 0 K. Springs kept the hot anions from pairing. So fast a quench leaves more disorder than a real glass has, and the composition may really crystallise or unmix.", "cell": "Number 6 of 6. One cell's values scatter about the glass's.", "atoms_in_the_cell": {"Al": 19, "N": 19, "O": 42, "Si": 21}, "structure": {"method": "A learned potential's quench, last relaxed in r²SCAN+rVV10 by our DFT code.", "cubic_cell_side_angstrom": 10.434, "positions_angstrom": {"Al": [[0.82, 1.21, 9.71], [5.15, 3.57, 7.8], [4.31, 2.46, 2.38], [6.56, 6.66, 4.49], [7.33, 5.05, 6.94], [10.29, 8.26, 8.85], [1.16, 5.94, 6.86], [6.13, 0.12, 0.61], [0.09, 2.28, 3.87], [2.13, 7.09, 9.69], [0.8, 4.43, 9.38], [3.91, 4.67, 0.07], [7.16, 1.65, 3.68], [6.2, 3.0, 0.4], [4.75, 7.38, 0.86], [7.84, 8.49, 0.99], [3.89, 1.32, 9.98], [8.64, 0.81, 10.37], [10.19, 7.53, 1.37]], "N": [[8.64, 6.96, 0.53], [7.44, 5.49, 3.26], [1.16, 2.9, 10.16], [5.11, 9.91, 6.49], [0.79, 8.2, 0.03], [1.74, 9.62, 2.15], [7.05, 0.67, 7.52], [10.14, 0.47, 3.65], [3.91, 3.61, 6.39], [2.38, 0.35, 10.08], [6.01, 8.66, 1.33], [4.81, 5.69, 1.84], [4.85, 5.91, 4.65], [3.35, 8.14, 0.06], [6.0, 3.18, 2.29], [4.75, 3.17, 9.59], [5.45, 5.46, 7.3], [1.21, 2.8, 5.31], [7.81, 0.33, 4.93]], "O": [[7.53, 6.73, 6.02], [1.05, 7.0, 8.27], [4.69, 1.22, 1.12], [3.13, 1.09, 5.89], [9.32, 2.45, 6.7], [7.43, 5.94, 8.68], [10.15, 4.64, 3.83], [9.11, 1.8, 9.04], [6.36, 8.31, 3.99], [0.81, 4.26, 7.57], [9.34, 9.01, 1.96], [4.37, 9.94, 3.14], [3.2, 3.51, 1.34], [2.4, 5.34, 9.77], [3.47, 7.6, 2.84], [0.92, 4.83, 1.52], [9.19, 8.47, 4.92], [2.81, 6.11, 6.43], [10.18, 6.32, 5.99], [6.74, 0.29, 2.5], [5.88, 1.8, 4.96], [10.41, 10.34, 6.13], [7.14, 4.65, 0.55], [3.46, 2.59, 3.82], [10.18, 0.64, 0.78], [2.36, 9.61, 7.29], [1.05, 2.39, 2.45], [8.61, 2.8, 3.57], [0.44, 6.98, 2.84], [2.74, 9.12, 4.86], [7.06, 3.33, 7.76], [0.16, 10.02, 8.68], [7.76, 9.77, 10.24], [5.06, 6.22, 9.85], [8.07, 4.34, 5.57], [5.19, 0.1, 9.38], [1.15, 1.62, 7.77], [2.4, 5.33, 3.6], [9.07, 8.08, 7.65], [9.56, 4.84, 9.58], [6.04, 8.23, 8.38], [7.17, 1.63, 0.29]], "Si": [[2.96, 9.11, 3.26], [0.97, 0.01, 7.34], [9.33, 10.09, 4.9], [9.05, 7.45, 6.17], [8.13, 2.01, 7.76], [0.48, 2.82, 6.79], [2.18, 9.31, 0.44], [6.33, 4.83, 2.17], [0.87, 5.47, 3.02], [2.97, 2.59, 5.32], [0.09, 10.22, 2.2], [1.54, 3.31, 1.27], [3.43, 9.98, 6.08], [5.88, 6.62, 8.51], [8.28, 5.6, 10.12], [8.53, 4.4, 4.05], [4.15, 5.3, 6.1], [5.87, 9.35, 2.91], [3.84, 6.06, 3.3], [6.43, 0.56, 5.87], [5.89, 9.87, 8.04]]}}, "density": {"method": "The volume that VASP's r²SCAN+rVV10 gave after the learned potential's quench.", "known_error": "It was 4% from the measured density (root mean square) in 45 oxide glasses and dense films.", "g_per_cm3": 2.98}, "thermal_conductivity": {"method": "Calculated by the harmonic theory of Allen and Feldman, in r²SCAN+rVV10 without spin, by our plane-wave PAW DFT code. That relaxed the cell's atoms again at its volume, to 0.003 eV/Å, and found its force constants by perturbation theory, at 500 eV and Γ. They were interpolated to 4×4×4 wavevectors, with the long-ranged forces of the Born charges. A mode's diffusivity sums its couplings to the others by the heat flux, and we gave that sum's delta function a Gaussian's standard deviation of 1.6 meV, which is four spacings of the lower half of the modes. The modes have Bose–Einstein statistics, and the structure is frozen at every temperature. Anharmonicity, the long free paths of sound waves, any electrons' heat and a film's interfaces are left out.", "known_error": "It usually reads low, and it failed its check on films. For about 55 bulk oxide glasses at room temperature, it gave a median 0.8 of the measured value, and 0.65 to 1.1 for eight in ten. About a quarter of those were measured as diffusivities, which we multiplied by our own heat capacities. For 19 oxide and nitride films the median was 0.8 too, but that range was 0.5 to 1.6, and it predicted the changes between one laboratory's films no better than assuming none. In–Zn and In–Ga–Zn oxides read 0.45 to 0.75, and no oxide of Hf or Zr could be checked. Other temperatures are nearly unchecked, and the cold values can be much lower still, as Si₃N₄'s was at 100 K.", "cautions": ["Some of these results are doubtful; see the notes after them."], "at_300_k_w_per_m_k": 1.3, "along_x_y_and_z_at_300_k_w_per_m_k": [1.37, 1.31, 1.22], "by_temperature_w_per_m_k": {"100 K": 0.519, "150 K": 0.805, "200 K": 1.02, "250 K": 1.18, "300 K": 1.3, "400 K": 1.46, "500 K": 1.56, "600 K": 1.62}, "notes_on_the_results": {"cautions": ["In this cell, halving or doubling the Gaussian changes the value at 100 K by 11%."]}}, "dielectric_response": {"method": "Perturbation theory in r²SCAN+rVV10 by our DFT code, on a shifted 2×2×2 mesh, with the ions' part from the harmonic modes at Γ. One soft mode can dominate that part in a cell.", "known_error": "These weren't themselves checked against measurements. In 356 oxide cells both constants were a median 2% above those of a method in VASP, whose static constant erred by about 25% against measured oxides. That one was 1.6 to 1.8 times too high for five of nine films with much La or Zr, and only 0.4 to 0.6 of the four highest measured constants, those of Nb₂O₅, SrTa₂O₆, LaLuO₃ and a bismuth borate.", "electronic_dielectric_constant": 3.11, "static_dielectric_constant": 7.54, "mean_born_charges_e": {"Al": 2.76, "N": -2.2, "O": -1.89, "Si": 3.27}}, "run_times": ["r²SCAN+rVV10 relaxation, perturbation theory with a field and Allen–Feldman sums in our DFT code (101 atoms): 385 s on 16 vCPUs (AMD EPYC)."]}